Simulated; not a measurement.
{"formula": "Zr2Fe2Rh2GaAl", "space_group": "P-4m2", "property": "optical response and colour of a metal", "method": {"name": "r²SCAN", "program": "dft", "known_error": "In our tests on 21 metals, its reflectance near 633 nm missed the measured one by 4 percentage points in the median, but by 19 to 28 in copper, TiN and AuAl₂, and in an earlier test by 38 in VN."}, "notes": ["The spectrum is that of independent particles, without local fields or spin–orbit coupling. The free electrons' damping isn't calculated, but taken as 0.1 eV. The transitions between bands are smeared by 0.1 eV, and their lifetimes, which would smooth peaks and dips, are left out.", "A reflectance is a flat surface's at normal incidence, and the colour is that of its mirror reflection in daylight. They and ε are means over polarisations. The film is free-standing and has that mean ε, and the sunlight is AM1.5G. The sphere is far smaller than the wavelength, and a value for a range is a mean over photon energy. The dip is the lowest clear local minimum from 390 to 750 nm, and its place is only rough.", "These are the figures of the magnetic order that is given, and can change much with that order. The plasma energy and colour can be far off if the moments are false.", "The lowest plasmon is taken as the first energy at which ε₁ rises through zero with an ε₂ under 2, or under 5 if that zero is sharp. The strongest peak of energy loss can lie far higher. Over 8 eV ε₁ often grazes zero, so the plasmon can be many eV wide, and another zero could have counted. Its energy hasn't been tested against measurement.", "The remaining notes are on the crystal's structure and ground state.", "r²SCAN puts the magnetic metals Cr, Fe and Co too low in energy beside many of their compounds, so one that has been made can seem unstable, most of all where that element is among its competing phases.", "r²SCAN can give a metal moments that are too large, or that the real one lacks, and can choose the wrong order."], "structure": {"cell": {"a": 4.443, "c": 6.184}, "sites": [["Zr", "1a", 0, 0, 0], ["Zr", "1c", 0.5, 0.5, 0.5], ["Fe", "2g", 0, 0.5, 0.2523], ["Rh", "2g", 0, 0.5, 0.742], ["Ga", "1b", 0.5, 0.5, 0], ["Al", "1d", 0, 0, 0.5]], "relaxed_in": "r²SCAN", "starting_structure": "a calculated one from the Open Quantum Materials Database"}, "values": {"unscreened_plasma_energy_of_free_electrons_eV": 2.92, "least_unscreened_plasma_energy_over_polarisations_eV": 2.76, "polarisation_of_plasmon_and_onset": "along c", "lowest_plasmon_eV": 15.68, "interband_onset_eV": null, "reflectance_percent": {"450 nm": 48, "550 nm": 45, "633 nm": 43, "650 nm": 43}, "permittivity_at_633_nm": {"ε1": 7.8, "ε2": 14}, "dip_in_reflectance": {"wavelength_nm": 620, "reflectance_percent": 43}, "interband_ε2": {"0.5 eV": 47, "0.75 eV": 40, "1 eV": 32, "1.25 eV": 27, "1.5 eV": 22, "2 eV": 14, "3 eV": 19, "5 eV": 12}, "colour_CIELAB": {"L*": 73, "a*": 0, "b*": -3, "C*": 3}, "sunlight_absorbed_by_an_opaque_piece_percent": 49, "daylight_through_a_10_nm_film_percent": 27, "width_of_hyperbolic_range_eV": 0.0, "absorption_of_a_small_sphere_in_water_um2_per_um3": {"400 to 700 nm": 10, "700 to 1350 nm": 5.8}, "mean_interband_ε2_from_800_to_2500_nm": 33}, "ground_state": {"method": "r²SCAN", "program": "dft", "energy_above_hull_meV_per_atom": 137, "magnetic_order": "antiferromagnetic"}, "notes_on_the_results": {"notes": ["The free electrons' plasma energy is 2.92 eV (2.8 across c and 3.2 along c). The plasmon is given for light polarised along c, where the crystal conducts best. That polarisation's ε₁ first rises through zero at 0.41 eV, but with an ε₂ of 54 that is too damped to count as a plasmon. The lowest zero that is sharp, or has little loss, is the plasmon at 15.68 eV.", "Up to 8 eV, the mean ε₂ of the transitions between bands has a local peak of 19 at 3.0 eV. For light polarised along c, the ε₂ of the transitions between bands is already over 1 at 0.3 eV, the lowest energy that is looked at, so no onset is given. A clear window, in which it stays under 1 just above the plasmon, is looked for only where the plasmon lies under 5 eV.", "At 633 nm, depending on the polarisation, it reflects 44% across c and 41% along c, a contrast of 2 points by the unrounded values.", "The absorption of a small sphere of it in water has no strong, clear peak between 0.5 and 5 eV, but rises to 42 μm² per μm³ by 5 eV. The sphere's plasmon needs ε₁ near −3.5 and a small ε₂.", "From 0.83 eV to 1.09 eV, ε₁ is negative for one polarisation and positive for another, and that is the widest of several such stretches. But to count as hyperbolic it has to be larger in size than ε₂ in both, and no such range is 0.05 eV wide. Within that stretch it comes nearest at 0.96 eV, where ε is 7.5 + 36i across c and −3.8 + 33i along c."]}, "run_times": {"this_property": ["r²SCAN single point with independent-particle optics (8 atoms, 720 k-points, 180-point k-mesh for the optics, 122 bands, k·p interpolation between the k-points, spin-polarised): 81 s on 16 vCPUs (Intel Xeon)."]}}